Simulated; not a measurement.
{"formula": "In6WO12", "space_group": "R-3", "property": "lattice thermal conductivity", "of": {"temperature_K": 600}, "method": {"name": "the phonons' Boltzmann equation with three-phonon, four-phonon and isotope scattering, and wave-like tunnelling between branches, on forces from r²SCAN", "program": "The DFT code, phono3py 4.13 and FourPhonon 1.3, with our own scripts for the force constants", "known_error": "In our tests near 300 K, some in PBEsol, crystals that were too anharmonic for this method or had imaginary modes came out at 0.3 to 4 times the measured value."}, "notes": ["Wavevectors q are in the reciprocal axes of the conventional cell.", "The values leave out spin–orbit coupling.", "The remaining notes are on the crystal's structure and ground state.", "The gap in r²SCAN is typically 20 to 30% too narrow, by our tests."], "caution": "Some of these results are doubtful; see the notes after them.", "values": {"conductivity_W_per_m_K": null}, "structure": {"cell": {"a": 9.518, "c": 8.95}, "sites": [["In", "18f", 0.0331, 0.2493, 0.6442], ["W", "3a", 0, 0, 0], ["O", "18f", 0.0167, 0.1766, 0.8813], ["O", "18f", 0.0193, 0.2186, 0.3945]], "relaxed_in": "r²SCAN", "starting_structure": "a measured one from the Crystallography Open Database"}, "ground_state": {"method": "r²SCAN", "program": "dft", "energy_above_hull_meV_per_atom": 7, "magnetic_order": "none"}, "notes_on_the_results": {"notes": ["The conductivity isn't settled, since at 600 K the calculated widths of its phonons are on average 8.6% of their frequencies, and we trust this perturbation theory only up to 8%. The fitted force constants give no imaginary phonon.", "The solution itself came to 2.17 W/(m K), as a mean over directions. That and the figures below may be far off, and count as no values. In our tests, crystals that were too anharmonic mostly came out at 0.4 to 0.9 times their measured conductivities, but CuI at 4 times. The force constants were fitted to the forces in 74 randomly displaced supercells, with Born charges found by perturbation theory with r²SCAN.", "By direction, the solution came to 2.05 W/(m K) in the plane of a and b, and 2.42 along c.", "The heat capacity is 3.14 MJ/(m³ K). In displacements as large as classical thermal motion's, the cubic forces are 22% of the harmonic ones. The strongest bonds set that figure, which says little of a loosely held atom. Over all the modes, most of which carry little heat, the phonons' widths are on average 8.6% of their frequencies. Four-phonon collisions make 13% of the scattering of those that carry the heat.", "Half of the heat is carried by phonons below 51 cm⁻¹, and nine tenths below 216, in a spectrum that reaches 818 and whose widest gap runs from 707 to 816. Half is carried by free paths of over 16 nm, in modes that hold 0.33% of the heat capacity. Half is carried by phonons that are faster than 2.8 km/s, and half by those that live longer than 4.4 ps. These medians follow whichever modes still carry the heat, so more scattering can raise them.", "By frequency, in steps of 50 cm⁻¹ from zero, the shares of the heat are 50, 28, 8, 4, 2, 2, 1 and 1%, with 5% above 400. By branch, counted from the lowest at each wavevector, the first 6 carry 19, 29, 26, 2, 1 and 1%, and the other 51 together 22%.", "These are the 8 modes with the largest shares of the heat on this mesh of 375 wavevectors, each with its number of equivalent wavevectors, its frequency, speed and lifetime, and their joint share: branch 2 at q = (1/5, 0, 0), ×6, 27 cm⁻¹, 3.3 km/s, 22 ps, 9.4%; branch 3 at q = (1/5, 0, 0), ×6, 46 cm⁻¹, 5.5 km/s, 7.2 ps, 8.7%; branch 3 at q = (0, 1/5, 1/5), ×6, 67 cm⁻¹, 5.6 km/s, 5.6 ps, 6.1%; branch 3 at q = (0, 0, 1/5), ×2, 45 cm⁻¹, 6.0 km/s, 8.5 ps, 4.2%; branch 3 at q = (1/5, 0, 1/5), ×6, 63 cm⁻¹, 5.2 km/s, 4.2 ps, 4.0%; branch 1 at q = (1/5, 0, 0), ×6, 22 cm⁻¹, 2.8 km/s, 11 ps, 3.5%; branch 2 at q = (1/5, 0, 1/5), ×6, 35 cm⁻¹, 3.0 km/s, 8.7 ps, 2.6%; branch 2 at q = (0, 0, 1/5), ×2, 24 cm⁻¹, 3.1 km/s, 19 ps, 2.6%. The modes nearest Γ also stand for the longer waves that the mesh misses, so their shares, and those of the lowest frequencies, depend on the mesh.", "It would be 9% higher without four-phonon scattering, the same with one isotope of each element, and the same by relaxation times, which treat every collision as resisting the flow. Tunnelling between modes gives 41% of it, or 0.90 W/(m K), which is left out of the shares of the heat above. Tunnelling isn't calculated again for any figure in grains, with one isotope or without four-phonon scattering. Our own correction for the longest sound waves, which phono3py's mesh samples poorly, gives 11% of the conductivity. In grains of 100 nm, whose walls scatter every phonon, it is 1.92 W/(m K), or 88% as much.", "At 600 K its phonons are strongly damped. Heat then also shifts their frequencies, which is left out, and can change the value by a third or more.", "A separate calculation of its harmonic spectrum, by frozen waves, found no imaginary mode at its own wavevectors."]}, "run_times": {"this_property": ["Drawing of randomly displaced supercells: 2 s on 4 vCPUs (Intel Xeon).", "r²SCAN single point, 66 runs: from 9 s (57 atoms, 2×2×2 k-mesh) to 54 s (95 atoms, 4 k-points) on 16 vCPUs, summing to 27 min.", "r²SCAN single point, 12 runs: from 28 s to 38 s (both of those: 57 atoms, 4 k-points) on 4 vCPUs (Intel Xeon), summing to 6.9 min.", "r²SCAN DFPT permittivity and Born charges with their ground state (19 atoms, 81 k-points, 200-point k-mesh for the field's response in a reduced basis): 2.8 min on 16 vCPUs (AMD EPYC).", "phono3py and FourPhonon, phonon Boltzmann transport with three-phonon scattering and randomly sampled four-phonon processes, after a fit of force constants to given forces (19 atoms, 375 three-phonon q-points): 2.6 min on 16 vCPUs (AMD EPYC).", "Together these used 9.0 vCPU-hours."]}}